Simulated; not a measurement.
{"formula": "CsSbSe2", "space_group": "P2_1/c", "property": "relaxed structure and ground state", "method": {"name": "r²SCAN0", "program": "dft", "in_general": "The crystal is relaxed with density functional theory in a plane-wave PAW code, using r²SCAN0, a hybrid of r²SCAN with a quarter of exact exchange, with spin. DFT starts from a learned potential's guess (PET-MAD or PET-OMat) where that lies near the starting structure, and from the starting structure too where the guess goes far. A few collinear magnetic orders are tried wherever a moment survives, and the relaxation keeps the starting symmetry unless such an order lowers it. All this is at 0 K, for perfectly ordered crystals, without zero-point energy, spin–orbit coupling, a Hubbard U or long-range dispersion forces. Here r²SCAN relaxes each crystal first and searches its magnetic orders. r²SCAN0 then relaxes it again on a coarser k-mesh, and its energy is corrected to the usual mesh by the change that r²SCAN shows between the two. In HSE06, where we tested it, that leaves an error of about 2 meV per atom in an insulator, and up to 20 in a metal. Where both functionals give a crystal no moments and a gap of over 0.15 eV, and r²SCAN shows that the coarser mesh displaces its structure, that is corrected in the same way.", "caveats": ["Here k is in the reciprocal axes of the conventional cell. r²SCAN0 is meant for wide gaps. In our tests, those that it put under 5 eV were 0.8 eV too wide on average."]}, "structure": {"cell": {"a": 7.924, "b": 10.324, "c": 7.354, "beta": 100.85}, "sites": [["Cs", "4e", 0.1578, 0.566, 0.2824], ["Sb", "4e", 0.3994, 0.1621, 0.3446], ["Se", "4e", 0.1863, 0.2479, 0.5418], ["Se", "4e", 0.3084, 0.5689, 0.8008]], "relaxed_in": "r²SCAN0", "starting_structure": "a measured one from the Crystallography Open Database", "before_relaxation": {"space_group": "P2_1/c", "cell": {"a": 15.47, "b": 10.161, "c": 7.422, "beta": 102.07}, "sites": [["Cs", "4e", 0.1638, 0.061, 0.2057], ["Cs", "4e", 0.3268, 0.5705, 0.2808], ["Sb", "4e", 0.0443, 0.6689, 0.1373], ["Sb", "4e", 0.4498, 0.1643, 0.3532], ["Se", "4e", 0.0854, 0.0627, 0.7108], ["Se", "4e", 0.1523, 0.7426, 0.9416], ["Se", "4e", 0.3315, 0.2482, 0.0303], ["Se", "4e", 0.4061, 0.5771, 0.8084]]}}, "values": {"volume_Å3_per_atom": 36.93, "density_g_per_cm3": 4.64, "formation_energy_eV_per_atom": -0.874, "band_gap_eV": 2.87, "least_direct_gap_eV": 3.02, "magnetic_order": "none"}, "measured": ["Measured at an unlisted temperature: a = 15.470 Å, b = 10.161 Å, c = 7.422 Å and β = 102.07° (Doklady Akademii Nauk SSSR 252, 872, 1980; COD 1540205). The relaxed volume is 3.6% larger. The relaxed crystal is more symmetric than the measured one: its cell's shape differs by strains of up to 2.2%, and its atoms are displaced by up to 0.21 Å. The measured crystal has twice as many atoms in its primitive cell."], "notes_on_the_results": {"notes": ["Relaxed CsSbSe₂: space group P2_1/c, 16 atoms in the primitive cell, 36.93 Å³ per atom, 4.64 g/cm³", "The crystal began in space group P2_1/c with 32 atoms in the primitive cell, and ended within 0.03 Å of this higher symmetry.", "Neighbours: Cs has 8 Se at 3.72 to 3.95 Å and 1 Sb at 3.92 Å [1 more Se at 4.60 Å]. Sb has 4 Se (3 at 2.50 to 2.69 and 1 at 3.29 Å) [SbSe₃ trigonal pyramid; 1 more Se at 3.89 Å]. Se1 has 2 Sb at 2.58 and 2.69 Å (102° apart) and 4 Cs at 3.72 to 3.78 Å. Se2 has 2 Sb at 2.50 and 3.29 Å (92° apart) and 4 Cs at 3.77 to 3.95 Å.", "DFT ends in this structure both from the starting structure and from a learned potential's guess. Those two relaxations were in r²SCAN, from whose result r²SCAN0 went on.", "Formation energy: −0.874 eV per atom, from bcc Cs (space group Im-3m), rhombohedral Sb (space group R-3m) and trigonal Se (space group P3_121).", "Magnetism: no moments.", "r²SCAN had relaxed the crystal to 36.90 Å³ per atom.", "The first relaxation, in r²SCAN, raised the starting structure's symmetry, so r²SCAN0 began with the higher symmetry.", "Band gap (r²SCAN0): 2.87 eV, indirect, from a point near k = (0.41, 0.38, 0.13) to the zone-boundary point k = (0.5, 0, 0). At their nearest, the two edges' k-points lie 0.26 Å⁻¹ apart. The least direct gap is 3.02 eV, at the zone-boundary point k = (0.5, 0, 0). On this structure r²SCAN's gap is 1.70 eV, and its least direct gap is 1.85 eV. Here k is in the reciprocal axes of the conventional cell. r²SCAN0 is meant for wide gaps. In our tests, those that it put under 5 eV were 0.8 eV too wide on average."]}, "run_times": {"this_calculation": ["The learned potential PET-MAD, first guess at the structure, which DFT may not use (32 atoms): 12 s on 4 vCPUs (AMD EPYC).", "r²SCAN single point, 4 runs: from 10 s (16 atoms, 72 k-points) to 32 s (32 atoms, 36 k-points) on 16 vCPUs, summing to 80 s.", "r²SCAN single point (32 atoms, 4 k-points): 13 s on 4 vCPUs (AMD EPYC).", "r²SCAN relaxation, 4 runs (32 atoms): from 16 s (6 k-points, 6 steps) to 66 s (12 k-points, 11 steps) on 16 vCPUs, summing to 2.1 min.", "r²SCAN0 relaxation (32 atoms, 4 k-points, 10 steps): 3.6 min on 32 vCPUs (Intel Xeon).", "r²SCAN single point with band energies, 3 runs (16 atoms, 20 k-points): from 11 s (bands at 42 k-points) to 16 s (bands at 37 k-points) on 16 vCPUs, summing to 43 s.", "r²SCAN0 single point with band energies (16 atoms, 20 k-points, bands at 2 k-points): 43 s on 32 vCPUs (AMD EPYC).", "Together these used 3.4 vCPU-hours."]}}